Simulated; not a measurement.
{"series": "Guests in place of Si at 0.4 and 5.4 Å in ScSi(010)", "what_changes": "the guest", "about": "These values are gathered from the members' own records, and the series may have further members that aren't given here. A pair of members is compared in the methods that have both. The methods disagree on it if two put it in opposite orders, each by more than any stated margin, and it's otherwise too close to tell if one is within that margin. Signs are counted likewise. A percentage is null where the mean size is within the margin. Agreement between methods doesn't show that they're right.", "quantities": [{"quantity": "the formation energy at the inner site, in eV", "methods_and_checks": ["Plane-wave PAW DFT in VASP 6.6.1, with its usual datasets at 450 eV. rev-vdW-DF2 made the structures, from the proposals of the learned potential PET-MAD. RPBE, BEEF-vdW and r²SCAN+rVV10 are single points on those, with all lengths scaled to each one's own lattice. The face is an ideal one, in a small cell with no other defect, and energies are electronic unless they say otherwise. The outer site is that element's outermost, and the inner one the deepest that was calculated on the same sublattice, each with its depth under the face's outermost atoms. B, C, N, O, P, S, the halogens, Ga, As, In and Sb are counted from their hydrides less H2, H from H2, Mn from its free atom, and the rest from their solids. Our check against measurements, mostly quoted ones, had only lone atoms in pure metals, with no halogen and only two on a lattice site. It added the interstitials' zero-point energies. For the deepest H's energy against the enthalpy of solution in the bulk, in 14 cases (H), rev-vdW-DF2 was off by a mean 0.11 eV (24% of their mean size), and by 21% in the changes between them, which met our mark. The first figure is 42% in RPBE, 52% in BEEF-vdW and 23% in r²SCAN+rVV10. For the face's state against the deepest, beside the enthalpy of segregation, in 15 cases (C, S, Si and H), rev-vdW-DF2 was off by a mean 0.29 eV (23% of their mean size), and by 56% in the changes between them, which missed our mark. The first figure is 25% in RPBE, 25% in BEEF-vdW and 30% in r²SCAN+rVV10. Those on a lattice site were off by 0.70 eV (50%) and 0.75 eV (79%), against measurements that we had marked beforehand as weak."], "members": [{"member": "B", "note": "The state at 0.4 Å may be a magnet, as its test with spin gave no usable energy. The state at 2.1 Å may be a magnet, as its test with spin gave no usable energy. The state at 5.4 Å may be a magnet, as its test with spin gave no usable energy.", "rev-vdW-DF2": -0.09, "BEEF-vdW": 0.06, "r²SCAN+rVV10": -0.04}, {"member": "C", "note": "The state at 5.4 Å may be a magnet, as its test with spin gave no usable energy.", "rev-vdW-DF2": 3.19, "RPBE": 3.67, "BEEF-vdW": 3.3, "r²SCAN+rVV10": 3.49}, {"member": "N", "note": "At 0.4 Å the guest lies 1.5 Å off the site, beside or over the vacancy, rather than in it. At 5.4 Å the guest lies 0.9 Å off the site, beside or over the vacancy, rather than in it. The state at 0.4 Å may be a magnet, as its test with spin gave no usable energy. The state at 0.4 Å has one of the film's atoms 1.5 Å off its site, so its energy includes that rearrangement. The state at 2.1 Å may be a magnet, as its test with spin gave no usable energy.", "rev-vdW-DF2": 1.56, "RPBE": 2.08, "BEEF-vdW": 1.78, "r²SCAN+rVV10": 1.77}, {"member": "O", "note": "At 0.4 Å the guest lies 1.7 Å off the site, beside or over the vacancy, rather than in it. At 5.4 Å the guest lies 1.1 Å off the site, beside or over the vacancy, rather than in it. The state at 0.4 Å isn't the lowest that was found. A structure with one of the film's atoms moved by over 1.5 Å lies 0.17 eV lower, in rev-vdW-DF2 on the structures' mesh, and such structures weren't sought for themselves.", "rev-vdW-DF2": 0.07, "r²SCAN+rVV10": 0.06}, {"member": "F", "note": "At 0.4 Å the guest lies 2.0 Å off the site, beside or over the vacancy, rather than in it. At 5.4 Å the guest lies 1.1 Å off the site, beside or over the vacancy, rather than in it. The state at 0.4 Å may be a magnet, as its test with spin gave no usable energy."}, {"member": "Mg", "rev-vdW-DF2": 2.42, "RPBE": 2.29, "BEEF-vdW": 2.39, "r²SCAN+rVV10": 2.48}, {"member": "Al", "note": "The state at 0.4 Å may be a magnet, as its test with spin gave no usable energy. The state at 2.1 Å may be a magnet, as its test with spin gave no usable energy. The state at 5.4 Å may be a magnet, as its test with spin gave no usable energy."}, {"member": "P", "note": "The state at 2.1 Å may be a magnet, as its test with spin gave no usable energy. The state at 5.4 Å may be a magnet, as its test with spin gave no usable energy."}, {"member": "S", "note": "At 0.4 Å the guest lies 1.5 Å off the site, beside or over the vacancy, rather than in it. The state at 2.1 Å may be a magnet, as its test with spin gave no usable energy. The state at 5.4 Å may be a magnet, as its test with spin gave no usable energy.", "RPBE": 0.05}, {"member": "Cl", "note": "At 0.4 Å the guest lies 1.7 Å off the site, beside or over the vacancy, rather than in it. The state at 2.1 Å may be a magnet, as its test with spin gave no usable energy. The state at 5.4 Å may be a magnet, as its test with spin gave no usable energy.", "r²SCAN+rVV10": 1.0}, {"member": "Sc", "note": "The state at 0.4 Å may be a magnet, as its test with spin gave no usable energy. The state at 2.1 Å has one of the film's atoms 1.5 Å off its site, so its energy includes that rearrangement. The state at 5.4 Å may be a magnet, as its test with spin gave no usable energy.", "rev-vdW-DF2": 3.15, "RPBE": 3.11, "BEEF-vdW": 3.12, "r²SCAN+rVV10": 3.33}, {"member": "Ti", "note": "The state at 0.4 Å is 0.08 eV lower with spin in rev-vdW-DF2, with a moment of 2.7 μB. Every method's energy includes that gain, and the structure wasn't relaxed with it. The state at 2.1 Å has one of the film's atoms 1.4 Å off its site, so its energy includes that rearrangement. The state at 5.4 Å may be a magnet, as its test with spin gave no usable energy.", "rev-vdW-DF2": 3.12, "RPBE": 3.0, "BEEF-vdW": 3.06, "r²SCAN+rVV10": 3.32}, {"member": "Ni", "note": "The state at 5.4 Å may be a magnet, as its test with spin gave no usable energy."}, {"member": "Cu", "note": "The state at 2.1 Å may be a magnet, as its test with spin gave no usable energy. The state at 5.4 Å may be a magnet, as its test with spin gave no usable energy.", "rev-vdW-DF2": 1.28, "RPBE": 1.13, "BEEF-vdW": 1.27, "r²SCAN+rVV10": 1.27}, {"member": "Zn", "note": "The state at 2.1 Å may be a magnet, as its test with spin gave no usable energy. The state at 5.4 Å may be a magnet, as its test with spin gave no usable energy.", "rev-vdW-DF2": 1.07, "RPBE": 1.0, "BEEF-vdW": 1.1, "r²SCAN+rVV10": 1.03}, {"member": "Ga", "note": "The state at 0.4 Å may be a magnet, as its test with spin gave no usable energy. The state at 2.1 Å may be a magnet, as its test with spin gave no usable energy.", "BEEF-vdW": -0.89, "r²SCAN+rVV10": -1.23}, {"member": "Ge", "note": "The state at 0.4 Å may be a magnet, as its test with spin gave no usable energy. The state at 2.1 Å may be a magnet, as its test with spin gave no usable energy. The state at 5.4 Å may be a magnet, as its test with spin gave no usable energy.", "rev-vdW-DF2": 0.02, "RPBE": 0.09, "r²SCAN+rVV10": -0.03}, {"member": "As", "rev-vdW-DF2": -1.14, "RPBE": -0.56, "r²SCAN+rVV10": -1.04}, {"member": "Br", "note": "At 0.4 Å the guest lies 1.8 Å off the site, beside or over the vacancy, rather than in it.", "rev-vdW-DF2": 1.29, "RPBE": 1.98, "BEEF-vdW": 1.66, "r²SCAN+rVV10": 1.47}, {"member": "Zr", "note": "The state at 0.4 Å wasn't fully relaxed, and has a force of 0.20 eV/Å. The state at 2.1 Å has one of the film's atoms 1.5 Å off its site, so its energy includes that rearrangement. The state at 5.4 Å may be a magnet, as its test with spin gave no usable energy.", "rev-vdW-DF2": 3.67, "RPBE": 3.62, "BEEF-vdW": 3.67, "r²SCAN+rVV10": 3.96}, {"member": "Nb", "note": "The state at 2.1 Å has one of the film's atoms 1.4 Å off its site, so its energy includes that rearrangement.", "rev-vdW-DF2": 3.64, "RPBE": 3.51, "BEEF-vdW": 3.59, "r²SCAN+rVV10": 3.89}, {"member": "Mo", "note": "The state at 0.4 Å may be a magnet, as its test with spin gave no usable energy. The state at 2.1 Å has one of the film's atoms 1.3 Å off its site, so its energy includes that rearrangement.", "rev-vdW-DF2": 3.22, "RPBE": 3.09, "BEEF-vdW": 3.17, "r²SCAN+rVV10": 3.47}, {"member": "Ru", "note": "The state at 2.1 Å may be a magnet, as its test with spin gave no usable energy. The state at 5.4 Å may be a magnet, as its test with spin gave no usable energy.", "rev-vdW-DF2": 1.37, "RPBE": 1.2, "BEEF-vdW": 1.29, "r²SCAN+rVV10": 1.38}, {"member": "Pd", "note": "The state at 5.4 Å may be a magnet, as its test with spin gave no usable energy.", "BEEF-vdW": 0.6}, {"member": "Ag", "rev-vdW-DF2": 1.78, "RPBE": 1.71, "BEEF-vdW": 1.97, "r²SCAN+rVV10": 1.84}, {"member": "Sn", "note": "The state at 5.4 Å may be a magnet, as its test with spin gave no usable energy."}, {"member": "Sb", "note": "At 0.4 Å the guest lies 1.8 Å off the site, beside or over the vacancy, rather than in it. The state at 0.4 Å may be a magnet, as its test with spin gave no usable energy. The state at 5.4 Å may be a magnet, as its test with spin gave no usable energy."}, {"member": "I", "note": "At 0.4 Å the guest lies 2.1 Å off the site, beside or over the vacancy, rather than in it. The state at 0.4 Å may be a magnet, as its test with spin gave no usable energy.", "rev-vdW-DF2": 1.91, "RPBE": 2.71, "BEEF-vdW": 2.37, "r²SCAN+rVV10": 2.21}, {"member": "Hf", "note": "The state at 0.4 Å may be a magnet, as its test with spin gave no usable energy. The state at 2.1 Å has one of the film's atoms 1.5 Å off its site, so its energy includes that rearrangement. The state at 5.4 Å may be a magnet, as its test with spin gave no usable energy.", "rev-vdW-DF2": 3.73, "RPBE": 3.67, "BEEF-vdW": 3.74, "r²SCAN+rVV10": 4.02}, {"member": "Ta", "note": "The state at 2.1 Å has one of the film's atoms 1.4 Å off its site, so its energy includes that rearrangement. The state at 5.4 Å may be a magnet, as its test with spin gave no usable energy.", "rev-vdW-DF2": 3.87, "RPBE": 3.76, "BEEF-vdW": 3.87, "r²SCAN+rVV10": 4.16}, {"member": "W", "note": "The state at 2.1 Å has one of the film's atoms 1.3 Å off its site, so its energy includes that rearrangement. The state at 5.4 Å may be a magnet, as its test with spin gave no usable energy.", "rev-vdW-DF2": 3.72, "RPBE": 3.62, "BEEF-vdW": 3.74, "r²SCAN+rVV10": 4.03}]}, {"quantity": "the energy at the outer site over that at the inner, in eV", "methods_and_checks": ["Plane-wave PAW DFT in VASP 6.6.1, with its usual datasets at 450 eV. rev-vdW-DF2 made the structures, from the proposals of the learned potential PET-MAD. RPBE, BEEF-vdW and r²SCAN+rVV10 are single points on those, with all lengths scaled to each one's own lattice. The face is an ideal one, in a small cell with no other defect, and energies are electronic unless they say otherwise. The outer site is that element's outermost, and the inner one the deepest that was calculated on the same sublattice, each with its depth under the face's outermost atoms. B, C, N, O, P, S, the halogens, Ga, As, In and Sb are counted from their hydrides less H2, H from H2, Mn from its free atom, and the rest from their solids. Our check against measurements, mostly quoted ones, had only lone atoms in pure metals, with no halogen and only two on a lattice site. It added the interstitials' zero-point energies. For the deepest H's energy against the enthalpy of solution in the bulk, in 14 cases (H), rev-vdW-DF2 was off by a mean 0.11 eV (24% of their mean size), and by 21% in the changes between them, which met our mark. The first figure is 42% in RPBE, 52% in BEEF-vdW and 23% in r²SCAN+rVV10. For the face's state against the deepest, beside the enthalpy of segregation, in 15 cases (C, S, Si and H), rev-vdW-DF2 was off by a mean 0.29 eV (23% of their mean size), and by 56% in the changes between them, which missed our mark. The first figure is 25% in RPBE, 25% in BEEF-vdW and 30% in r²SCAN+rVV10. Those on a lattice site were off by 0.70 eV (50%) and 0.75 eV (79%), against measurements that we had marked beforehand as weak."], "members": [{"member": "B", "note": "The state at 0.4 Å may be a magnet, as its test with spin gave no usable energy. The state at 2.1 Å may be a magnet, as its test with spin gave no usable energy. The state at 5.4 Å may be a magnet, as its test with spin gave no usable energy.", "rev-vdW-DF2": -0.07, "RPBE": -0.04, "BEEF-vdW": -0.06, "r²SCAN+rVV10": -0.06}, {"member": "C", "note": "The state at 5.4 Å may be a magnet, as its test with spin gave no usable energy.", "rev-vdW-DF2": -0.07, "RPBE": -0.01, "BEEF-vdW": -0.05, "r²SCAN+rVV10": 0.01}, {"member": "N", "note": "At 0.4 Å the guest lies 1.5 Å off the site, beside or over the vacancy, rather than in it. At 5.4 Å the guest lies 0.9 Å off the site, beside or over the vacancy, rather than in it. The state at 0.4 Å may be a magnet, as its test with spin gave no usable energy. The state at 0.4 Å has one of the film's atoms 1.5 Å off its site, so its energy includes that rearrangement. The state at 2.1 Å may be a magnet, as its test with spin gave no usable energy.", "rev-vdW-DF2": -0.54, "RPBE": -0.71, "r²SCAN+rVV10": -0.55}, {"member": "O", "note": "At 0.4 Å the guest lies 1.7 Å off the site, beside or over the vacancy, rather than in it. At 5.4 Å the guest lies 1.1 Å off the site, beside or over the vacancy, rather than in it. The state at 0.4 Å isn't the lowest that was found. A structure with one of the film's atoms moved by over 1.5 Å lies 0.17 eV lower, in rev-vdW-DF2 on the structures' mesh, and such structures weren't sought for themselves.", "rev-vdW-DF2": -0.59, "RPBE": -0.74, "BEEF-vdW": -0.7, "r²SCAN+rVV10": -0.53}, {"member": "F", "note": "At 0.4 Å the guest lies 2.0 Å off the site, beside or over the vacancy, rather than in it. At 5.4 Å the guest lies 1.1 Å off the site, beside or over the vacancy, rather than in it. The state at 0.4 Å may be a magnet, as its test with spin gave no usable energy.", "rev-vdW-DF2": -1.14, "RPBE": -1.25, "BEEF-vdW": -1.24, "r²SCAN+rVV10": -1.07}, {"member": "Mg", "rev-vdW-DF2": -0.64, "RPBE": -0.57, "BEEF-vdW": -0.59, "r²SCAN+rVV10": -0.65}, {"member": "Al", "note": "The state at 0.4 Å may be a magnet, as its test with spin gave no usable energy. The state at 2.1 Å may be a magnet, as its test with spin gave no usable energy. The state at 5.4 Å may be a magnet, as its test with spin gave no usable energy.", "rev-vdW-DF2": -0.26, "RPBE": -0.23, "BEEF-vdW": -0.23, "r²SCAN+rVV10": -0.29}, {"member": "P", "note": "The state at 2.1 Å may be a magnet, as its test with spin gave no usable energy. The state at 5.4 Å may be a magnet, as its test with spin gave no usable energy.", "rev-vdW-DF2": 0.1, "RPBE": 0.08, "BEEF-vdW": 0.08, "r²SCAN+rVV10": 0.14}, {"member": "S", "note": "At 0.4 Å the guest lies 1.5 Å off the site, beside or over the vacancy, rather than in it. The state at 2.1 Å may be a magnet, as its test with spin gave no usable energy. The state at 5.4 Å may be a magnet, as its test with spin gave no usable energy.", "rev-vdW-DF2": -1.17, "RPBE": -1.42, "BEEF-vdW": -1.37, "r²SCAN+rVV10": -1.37}, {"member": "Cl", "note": "At 0.4 Å the guest lies 1.7 Å off the site, beside or over the vacancy, rather than in it. The state at 2.1 Å may be a magnet, as its test with spin gave no usable energy. The state at 5.4 Å may be a magnet, as its test with spin gave no usable energy.", "rev-vdW-DF2": -2.01, "RPBE": -2.26, "BEEF-vdW": -2.28, "r²SCAN+rVV10": -2.16}, {"member": "Sc", "note": "The state at 0.4 Å may be a magnet, as its test with spin gave no usable energy. The state at 2.1 Å has one of the film's atoms 1.5 Å off its site, so its energy includes that rearrangement. The state at 5.4 Å may be a magnet, as its test with spin gave no usable energy.", "rev-vdW-DF2": -0.62, "RPBE": -0.56, "BEEF-vdW": -0.56, "r²SCAN+rVV10": -0.57}, {"member": "Ti", "note": "The state at 0.4 Å is 0.08 eV lower with spin in rev-vdW-DF2, with a moment of 2.7 μB. Every method's energy includes that gain, and the structure wasn't relaxed with it. The state at 2.1 Å has one of the film's atoms 1.4 Å off its site, so its energy includes that rearrangement. The state at 5.4 Å may be a magnet, as its test with spin gave no usable energy.", "RPBE": -0.26, "BEEF-vdW": -0.26, "r²SCAN+rVV10": -0.25}, {"member": "Ni", "note": "The state at 5.4 Å may be a magnet, as its test with spin gave no usable energy.", "rev-vdW-DF2": -0.21, "RPBE": -0.16, "BEEF-vdW": -0.2, "r²SCAN+rVV10": -0.21}, {"member": "Cu", "note": "The state at 2.1 Å may be a magnet, as its test with spin gave no usable energy. The state at 5.4 Å may be a magnet, as its test with spin gave no usable energy.", "rev-vdW-DF2": -0.22, "RPBE": -0.18, "BEEF-vdW": -0.22, "r²SCAN+rVV10": -0.22}, {"member": "Zn", "note": "The state at 2.1 Å may be a magnet, as its test with spin gave no usable energy. The state at 5.4 Å may be a magnet, as its test with spin gave no usable energy.", "rev-vdW-DF2": -0.3, "RPBE": -0.28, "BEEF-vdW": -0.32, "r²SCAN+rVV10": -0.3}, {"member": "Ga", "note": "The state at 0.4 Å may be a magnet, as its test with spin gave no usable energy. The state at 2.1 Å may be a magnet, as its test with spin gave no usable energy.", "rev-vdW-DF2": -0.27, "RPBE": -0.26, "BEEF-vdW": -0.3, "r²SCAN+rVV10": -0.26}, {"member": "Ge", "note": "The state at 0.4 Å may be a magnet, as its test with spin gave no usable energy. The state at 2.1 Å may be a magnet, as its test with spin gave no usable energy. The state at 5.4 Å may be a magnet, as its test with spin gave no usable energy.", "BEEF-vdW": -0.18, "r²SCAN+rVV10": -0.11}, {"member": "As", "rev-vdW-DF2": -0.14, "RPBE": -0.21, "BEEF-vdW": -0.19, "r²SCAN+rVV10": -0.14}, {"member": "Br", "note": "At 0.4 Å the guest lies 1.8 Å off the site, beside or over the vacancy, rather than in it.", "rev-vdW-DF2": -2.71, "RPBE": -2.98, "BEEF-vdW": -3.02, "r²SCAN+rVV10": -2.95}, {"member": "Zr", "note": "The state at 0.4 Å wasn't fully relaxed, and has a force of 0.20 eV/Å. The state at 2.1 Å has one of the film's atoms 1.5 Å off its site, so its energy includes that rearrangement. The state at 5.4 Å may be a magnet, as its test with spin gave no usable energy.", "rev-vdW-DF2": -0.73, "BEEF-vdW": -0.7}, {"member": "Nb", "note": "The state at 2.1 Å has one of the film's atoms 1.4 Å off its site, so its energy includes that rearrangement.", "rev-vdW-DF2": -0.38, "RPBE": -0.35, "r²SCAN+rVV10": -0.4}, {"member": "Mo", "note": "The state at 0.4 Å may be a magnet, as its test with spin gave no usable energy. The state at 2.1 Å has one of the film's atoms 1.3 Å off its site, so its energy includes that rearrangement.", "rev-vdW-DF2": -0.23, "RPBE": -0.19, "BEEF-vdW": -0.19, "r²SCAN+rVV10": -0.21}, {"member": "Ru", "note": "The state at 2.1 Å may be a magnet, as its test with spin gave no usable energy. The state at 5.4 Å may be a magnet, as its test with spin gave no usable energy.", "rev-vdW-DF2": -0.21, "RPBE": -0.19, "BEEF-vdW": -0.2, "r²SCAN+rVV10": -0.19}, {"member": "Pd", "note": "The state at 5.4 Å may be a magnet, as its test with spin gave no usable energy.", "rev-vdW-DF2": -0.22, "RPBE": -0.19, "BEEF-vdW": -0.25, "r²SCAN+rVV10": -0.21}, {"member": "Ag", "RPBE": -0.38, "BEEF-vdW": -0.45, "r²SCAN+rVV10": -0.38}, {"member": "Sn", "note": "The state at 5.4 Å may be a magnet, as its test with spin gave no usable energy.", "RPBE": -0.61, "BEEF-vdW": -0.64}, {"member": "Sb", "note": "At 0.4 Å the guest lies 1.8 Å off the site, beside or over the vacancy, rather than in it. The state at 0.4 Å may be a magnet, as its test with spin gave no usable energy. The state at 5.4 Å may be a magnet, as its test with spin gave no usable energy.", "rev-vdW-DF2": -0.78, "RPBE": -0.95}, {"member": "I", "note": "At 0.4 Å the guest lies 2.1 Å off the site, beside or over the vacancy, rather than in it. The state at 0.4 Å may be a magnet, as its test with spin gave no usable energy.", "rev-vdW-DF2": -3.5, "RPBE": -3.84, "BEEF-vdW": -3.84, "r²SCAN+rVV10": -3.87}, {"member": "Hf", "note": "The state at 0.4 Å may be a magnet, as its test with spin gave no usable energy. The state at 2.1 Å has one of the film's atoms 1.5 Å off its site, so its energy includes that rearrangement. The state at 5.4 Å may be a magnet, as its test with spin gave no usable energy.", "rev-vdW-DF2": -0.55, "BEEF-vdW": -0.5, "r²SCAN+rVV10": -0.5}, {"member": "Ta", "note": "The state at 2.1 Å has one of the film's atoms 1.4 Å off its site, so its energy includes that rearrangement. The state at 5.4 Å may be a magnet, as its test with spin gave no usable energy.", "rev-vdW-DF2": -0.25, "RPBE": -0.23, "BEEF-vdW": -0.22, "r²SCAN+rVV10": -0.25}, {"member": "W", "note": "The state at 2.1 Å has one of the film's atoms 1.3 Å off its site, so its energy includes that rearrangement. The state at 5.4 Å may be a magnet, as its test with spin gave no usable energy.", "RPBE": -0.13}]}]}